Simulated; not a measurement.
{"formula": "Sn0.758Ti0.242Se2", "space_group": "P-3m1", "property": "random alloy", "of": {"alloy": "Sn1-xTixSe2", "x": 0.242}, "method": {"name": "r²SCAN+rVV10 on a special quasirandom cell of 99 atoms, at 0 K and without the entropy of mixing; the gap is HSE06's without spin–orbit coupling, self-consistent on one k-point, plus what a dense mesh adds in the end members, and with degenerate band edges averaged", "program": "The DFT code, and icet 4.0 for the arrangement", "known_error": "In our tests on 27 semiconductors to which it gave under 1 eV, HSE06 missed the measured gap by 0.2 eV on average."}, "notes": ["The distances are means over each shared site's 6 nearest atoms.", "Coordinates of k are in the reciprocal axes of the conventional cell."], "caution": "Some of these results are doubtful; see the notes after them.", "structure": {"cell": {"a": 3.779, "c": 6.194}, "sites": [[{"Sn": 0.758, "Ti": 0.242}, "1a", 0, 0, 0], ["Se", "2d", "1/3", "2/3", 0.2508]], "relaxed_in": "r²SCAN+rVV10", "starting_structure": "one between the relaxed SnSe2 and TiSe2, both begun in the structure of SnSe2, which is a measured one from the Crystallography Open Database"}, "values": {"band_gap_eV": 0.84, "band_gap_with_spin_orbit_eV": null, "gap_type": null, "bowing_at_this_x_eV": null, "end_members_gaps_in_this_structure_eV": {"SnSe2": 1.3}, "mixing_energy_meV_per_atom": 36.2, "interaction_parameter_eV_per_shared_site": 0.591, "formation_energy_eV_per_atom": -0.616, "density_g_per_cm3": 5.62, "volume_Å3_per_atom": 25.54, "volume_above_vegards_law_percent": 1.2, "mean_nearest_neighbour_distances_Å": {"Sn–Se": 2.71, "Ti–Se": 2.6}}, "ground_state": {"method": "r²SCAN+rVV10", "program": "dft", "energy_above_hull_meV_per_atom": 36}, "notes_on_the_results": {"notes": ["The conduction bottom has only 36% of its weight near k = (0, 0.47, 0.35), unlike an end member's, so the gap counts as neither direct nor indirect. It may be narrower in a larger cell.", "The gap with spin–orbit coupling has no value, since the coupling may have inverted r²SCAN+rVV10's bands, whose gap is 0.34 eV without it. Taken as it stands, the coupling's change of −0.06 eV would give 0.78 eV.", "The bowing has no value, since TiSe2 has no gap in this structure.", "By a learned potential, TiSe2 would distort in this structure and gain 1 meV per atom. Its energy and volume leave that out, while the alloy's cell was free to distort, so the mixing energy may be too low, and the departure from Vegard's law may be the distortion's.", "The structure is the supercell's average, in SnSe2's symmetry, and the atoms lie up to 0.25 Å from its sites. A learned potential took the relaxation's first steps, and DFT finished it.", "The formation energy is relative to grey Sn, ω-Ti (lower in r²SCAN+rVV10 than its usual form) and trigonal Se."]}, "run_times": {"this_property": ["r²SCAN+rVV10 single point, 2 runs (3 atoms): 3 s (196 k-points) and 4 s (144 k-points, spin-polarised) on 4 vCPUs.", "r²SCAN+rVV10 relaxation, 2 runs (3 atoms): 6 s (144 k-points, 6 steps) and 9 s (576 k-points, 4 steps) on 4 vCPUs.", "r²SCAN+rVV10 single point with band energies, 3 runs (3 atoms, 320 k-points): from 4 s (bands at 36 k-points) to 5 s (bands at 62 k-points) on 4 vCPUs, summing to 14 s.", "r²SCAN+rVV10+SOC single point with band energies (3 atoms, 196 k-points, bands at 13 k-points): 6 s on 4 vCPUs (Intel Xeon 6975P-C).", "The learned potential PET-MAD, first guess at the structure, which DFT may not use (3 atoms): 11 s on 4 vCPUs (AMD EPYC).", "r²SCAN+rVV10 single point, 7 runs (3 atoms): from 6 s (144 k-points, spin-polarised) to 11 s (576 k-points, spin-polarised, light settings) on 4 vCPUs, summing to 56 s.", "r²SCAN+rVV10 relaxation, 3 runs (3 atoms): from 9 s (288 k-points, 5 steps) to 14 s (648 k-points, 6 steps) on 4 vCPUs (Intel Xeon), summing to 34 s.", "r²SCAN+rVV10 relaxation, 2 runs: 12 s (3 atoms, 3,600 k-points, 6 steps) and 6.1 min (99 atoms, 2×2×2 k-mesh, 7 steps) on 16 vCPUs (Intel Xeon).", "r²SCAN+rVV10 single point with band energies, 3 runs (3 atoms): from 6 s (33 k-points, bands at 6 k-points) to 14 s (847 k-points, bands at 348 k-points) on 4 vCPUs (Intel Xeon), summing to 28 s.", "r²SCAN+rVV10 single point with band energies, 2 runs: 13 s (3 atoms, 847 k-points, bands at 1,356 k-points) and 4.6 min (99 atoms, 1 k-point, bands at 14 k-points) on 16 vCPUs (Intel Xeon).", "The learned potential PET-MAD, relaxations of the shaken end members, with the choice of their supercell (99 atoms): 2.2 min on 4 vCPUs (AMD EPYC).", "HSE06 single point with band energies (3 atoms, 240 k-points, bands at 6 k-points): 14 s on 16 vCPUs (AMD EPYC).", "HSE06 single point with band energies, 2 runs (3 atoms, bands at 6 k-points): 10 s (288 k-points) and 17 s (33 k-points) on 16 vCPUs (Intel Xeon).", "icet and the learned potential PET-MAD, search for a special quasirandom structure, and its relaxation to start DFT from (99 atoms): 1.9 min on 4 vCPUs (AMD EPYC).", "r²SCAN+rVV10+SOC single point with band energies (3 atoms, 33 k-points, bands at 6 k-points): 10 s on 4 vCPUs (Intel Xeon).", "r²SCAN+rVV10+SOC single point with band energies (99 atoms, 1 k-point, bands at 2 k-points): 5.8 min on 16 vCPUs (Intel Xeon).", "HSE06 single point with unfolded bands (99 atoms, 1 k-point, bands at 6 k-points): 2.5 h on 32 vCPUs (Intel Xeon).", "Together these used 87 vCPU-hours.", "Of these, the runs added for a random alloy's supercell (methods run: r²SCAN+rVV10, a learned potential, HSE06, r²SCAN+rVV10+SOC) used 87 vCPU-hours.", "A calculation may also rest on runs that weren't added for it.", "Its runs, timed or not, include those on its pure end members."]}}